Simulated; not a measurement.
{"formula": "Ba2LaMoO6", "space_group": "C2/m", "property": "relaxed structure and formation energy", "method": {"name": "r²SCAN+U (U = 2.7 eV on Mo)", "program": "dft", "known_error": "On oxides and halides with a U in our tests, it missed measured formation enthalpies by 0.03 eV per atom and volumes by 1% on average. Its competing phases and elements may have used any of our builds. Put on one zero, their energies agreed within 0.13 meV per atom in nine of ten, but about one magnetic run in fifty ended in another state."}, "notes": ["A learned potential took the relaxation's first steps, and DFT finished it. No distortion of lower symmetry was looked for, except any that an order of spins or orbitals brings, so the crystal may be unstable against one.", "The hull is built from a list of measured and predicted phases of these elements, in the same method. Most of those were relaxed by a learned potential and then loosely by DFT, which in a few left the potential's cell as it was.", "The energies of the metals with a U, and of O₂, F₂ and Cl₂, each have a shift that is fitted to measured formation enthalpies.", "A label such as O1 counts that element's sites, in the structure's order.", "The formation energy is relative to bcc Ba, double hcp La, Mo's fitted energy and O₂'s fitted energy.", "Its gap is called direct or indirect in the zone of the magnetic cell, which is twice as large as the crystal's primitive cell and folds its bands.", "The gap in r²SCAN+U may be too narrow, but a U on Mo or W can also open a gap in a crystal that is really a metal.", "r²SCAN+U can choose the wrong magnetic order, or give one to a crystal that really has none.", "A U can give moments to a compound with one d electron that really has none, as it does the metal SrVO₃, and VO₂, whose ions really pair.", "With a U, an order of the d orbitals can distort a crystal far more than it really does."], "caution": "Some of these results are doubtful; see the notes after them.", "structure": {"cell": {"a": 8.47, "b": 8.771, "c": 6.031, "beta": 134.56}, "sites": [["Ba", "4g", 0, 0.2525, 0], ["La", "2c", 0, 0, 0.5], ["Mo", "2d", 0, 0.5, 0.5], ["O", "4h", 0, 0.2688, 0.5], ["O", "4i", 0.2292, 0, 0.3986], ["O", "4i", 0.3213, 0, 0.0408]], "relaxed_in": "r²SCAN+U (U = 2.7 eV on Mo)", "before_relaxation": {"source": "a guess, made by putting other elements into another crystal's structure, and relaxing or resizing it with learned potentials", "space_group": "I4/m", "cell": {"a": 6.053, "c": 8.688}, "sites": [["Ba", "4d", 0, 0.5, 0.25], ["La", "2a", 0, 0, 0], ["Mo", "2b", 0, 0, 0.5], ["O", "4e", 0, 0, 0.2727], ["O", "8h", 0.2324, 0.3155, 0]]}}, "values": {"formation_energy_eV_per_atom": -2.991, "energy_above_hull_meV_per_atom": 18, "band_gap_eV": 1.1, "gap_is_direct": false, "least_direct_gap_eV": 1.14, "density_g_per_cm3": 6.3, "volume_Å3_per_atom": 15.96, "magnetic_order": "antiferromagnetic", "kind_of_order_is_decided_in_this_method": true, "net_moment_μB_per_formula_unit": 0.0, "dimensions_of_bonding": 3, "is_polar": false, "nearest_neighbours_Å": {"Mo–O": 1.91, "La–O": 2.36, "Ba–O": 2.75}, "neighbours": {"Ba": "12 O at 2.75 to 3.38 Å [distorted BaO₁₂ cuboctahedron]", "La": "6 O (4 at 2.36 and 2 at 2.41 Å) [LaO₆ octahedron]", "Mo": "6 O (2 at 1.91, 2 at 2.02 and 2 at 2.03 Å) [MoO₆ octahedron]", "O1": "1 Mo at 2.03 Å, 1 La at 2.36 Å and 4 Ba at 3.02 Å", "O2": "1 Mo at 1.91 Å, 1 La at 2.41 Å and 4 Ba (2 at 2.81 and 2 at 3.38 Å)", "O3": "1 Mo at 2.02 Å, 1 La at 2.36 Å and 4 Ba (2 at 2.75 and 2 at 3.38 Å)"}, "shortest_distances_of_other_pairs_Å": {"Ba–Mo": 3.72, "Ba–La": 3.72}, "lowest_mixture_of_other_formulas": [{"formula": "Ba2MoO5", "space_group": "Pna2_1", "share_of_atoms": 0.4, "formation_energy_eV_per_atom": -2.771, "structure_is_by_analogy": true}, {"formula": "Ba2MoO4", "space_group": "Immm", "share_of_atoms": 0.35, "formation_energy_eV_per_atom": -2.735, "structure_is_from": "Alexandria"}, {"formula": "La2O3", "space_group": "P-3m1", "share_of_atoms": 0.25, "formation_energy_eV_per_atom": -3.771, "structure_is_from": "the Materials Project"}], "energy_above_that_mixture_meV_per_atom": 18}, "notes_on_the_results": {"notes": ["The crystal's relaxation began in space group I4/m with 10 atoms in the primitive cell, and didn't keep that symmetry.", "Through its 12 O, Ba shares faces with 6 Ba, 4 La and 4 Mo, and corners with 12 Ba. Through its 6 O, La shares faces with 8 Ba, and corners with 6 Mo. Through its 6 O, Mo shares faces with 8 Ba, and corners with 6 La.", "Another structure of this formula, one built by analogy with a form of Ba₂GdMoO₆, in space group P-1, lies 1 meV per atom above the crystal, which counts as a tie, and has nearly the same volume.", "Occupations of the d shells' natural orbitals, out of 1 for each spin, with U = 2.7 eV on Mo: Mo, majority 0.97, 0.41, 0.38, 0.33, 0.32 and minority 0.39, 0.38, 0.29, 0.28, 0.23.", "The electrons with a U may settle in several states, and this is the lowest that a search found in this cell. The orbitals with a U have less symmetry than the starting structure, and the atoms were free to follow."]}, "run_times": {"relaxation_and_ground_state": ["The learned potential PET-MAD, first guess at the structure, which DFT may not use (10 atoms): 12 s on 4 vCPUs (AMD EPYC).", "r²SCAN+U single point (10 atoms, 4×4×4 k-mesh, spin-polarised): 20 s on 4 vCPUs (AMD EPYC).", "r²SCAN+U search for the lowest filling of the orbitals, 3 runs (spin-polarised, light settings): from 26 s (20 atoms, 8 k-points) to 3.0 min (10 atoms, 16 k-points) on 4 vCPUs (AMD EPYC), summing to 4.9 min.", "r²SCAN+U single point, 12 runs: from 9 s (10 atoms, 5×5×5 k-mesh, light settings) to 68 s (10 atoms, 4×4×4 k-mesh, spin-polarised) on 4 vCPUs (AMD EPYC), summing to 4.2 min.", "r²SCAN+U single point, 7 runs (spin-polarised): from 10 s to 17 s (both of those: 20 atoms, 64 k-points, light settings) on 16 vCPUs (AMD EPYC), summing to 91 s.", "r²SCAN+U relaxation, 4 runs (10 atoms, spin-polarised): from 18 s (5×5×5 k-mesh, 5 steps) to 36 s (5×5×5 k-mesh, 14 steps) on 16 vCPUs, summing to 1.7 min.", "r²SCAN+U single point with band energies, 2 runs (20 atoms, 108 k-points, spin-polarised): 21 s (bands at 42 k-points) and 31 s (bands at 77 k-points) on 16 vCPUs (AMD EPYC).", "Together these used 1.7 vCPU-hours."]}}